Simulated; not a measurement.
{"formula": "AuInAs2", "space_group": "P2/m", "property": "Mössbauer parameters", "of": {"nucleus": "197Au"}, "method": {"name": "r²SCAN", "program": "dft", "known_error": "Those of linear gold(I) were 11 to 38% too small, and those of square-planar gold(III) up to 1.9 mm/s off, most of all where the measured one is near zero."}, "notes": ["Spin–orbit coupling is left out, which can move the gradients at and beside Au and In. In our tests it moved some heavy elements' by next to nothing, and Bi's in Bi₂Se₃ by over half.", "The line was fitted to shifts from −1.47 to +2.45 mm/s, so one outside that range may be further off."], "values": {"sites": {"Au": {"isomer_shift_mm_per_s": null, "quadrupole_splitting_mm_per_s": 2.85, "Vzz_1e21_V_per_m2": 26.4, "asymmetry": 0.33, "Vzz_axis": "at 90° to its shortest bond (to As)"}}}, "structure": {"cell": {"a": 4.654, "b": 3.933, "c": 5.102, "beta": 106.16}, "sites": [["Au", "1a", 0, 0, 0], ["In", "1g", 0.5, 0, 0.5], ["As", "2n", 0.2629, 0.5, 0.8226]], "relaxed_in": "r²SCAN", "starting_structure": "a calculated one from the Alexandria database"}, "ground_state": {"method": "r²SCAN", "program": "dft", "energy_above_hull_meV_per_atom": 132, "magnetic_order": "none"}, "notes_on_the_results": {"notes": ["The parameters are for atoms at rest. Velocities are for the γ ray of 77.3 keV. The splitting has the sign of eQVzz, for the ground level's tabulated quadrupole moment Q of +547 mb (Stone, IAEA, INDC(NDS)-0833, 2021).", "At Au the isomer shift comes out as +3.17 mm/s.", "By Löwdin's projections in the DFT code, Au's d orbitals hold 9.53 electrons, and dxy + dx²−y² − (dxz + dyz)/2 − dz² is −0.10, with z along the axis of Vzz. These counts move charge from anions to cations, so they compare only between sites with like neighbours, and to about 0.03 electron. A positive imbalance makes Vzz more positive, but uneven p orbitals, which aren't counted, often outweigh it.", "The isomer shift is against a source in Pt, from the density at the nucleus by a straight line that is fitted to the measured shifts of 12 sites. It misses those by nearly a fifth of their range, so the shift isn't given as a value.", "The remaining notes are on the crystal's structure and ground state.", "Another structure of this formula, one from Alexandria in space group C2/m, lies 78 meV per atom below the crystal."]}, "run_times": {"this_property": ["r²SCAN single point with electric field gradients (4 atoms, 11,520 k-points): 2.0 min on 16 vCPUs (Intel Xeon).", "r²SCAN single point with electric field gradients on a coarser k-mesh as a check (4 atoms, 4,368 k-points): 2.6 min on 4 vCPUs (Intel Xeon).", "r²SCAN single point (4 atoms, 2,340 k-points): 24 s on 16 vCPUs (Intel Xeon).", "Together these used 49 vCPU-minutes."]}}